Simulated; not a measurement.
{"formula": "MgZn2(AsO4)2", "space_group": "P2_1/c", "property": "relaxed structure and formation energy", "method": {"name": "r²SCAN", "program": "dft", "known_error": "On oxides and halides in our tests, it missed measured formation enthalpies by 0.07 eV per atom and volumes by 1% on average. Its competing phases and elements may have used any of our builds. Put on one zero, their energies agreed within 0.13 meV per atom in nine of ten, but about one magnetic run in fifty ended in another state."}, "notes": ["A learned potential took the relaxation's first steps, and DFT finished it. No distortion of lower symmetry was looked for, except any that an order of spins or orbitals brings, so the crystal may be unstable against one.", "The hull is built from a list of measured and predicted phases of these elements, in the same method. Most of those were relaxed by a learned potential and then loosely by DFT, which in a few left the potential's cell as it was.", "A label such as O1 counts that element's sites, in the structure's order.", "Our list of phases has no other structure of this formula, so none was compared.", "The relaxed crystal is itself among the listed phases, one from the Materials Project.", "The gap in r²SCAN is typically 20 to 30% too narrow, by our tests."], "values": {"formation_energy_eV_per_atom": -1.771, "energy_above_hull_meV_per_atom": 0, "cohesive_energy_eV_per_atom": 4.32, "band_gap_eV": 3.58, "gap_is_direct": false, "least_direct_gap_eV": 3.7, "density_g_per_cm3": 4.2, "volume_Å3_per_atom": 13.18, "magnetic_order": "none", "dimensions_of_bonding": 3, "is_polar": false, "nearest_neighbours_Å": {"As–O": 1.68, "Zn–O": 1.96, "Mg–O": 2.02}, "neighbours": {"Mg": "6 O (2 at 2.02, 2 at 2.14 and 2 at 2.17 Å) [MgO₆ octahedron, angles 83 to 97°]", "Zn": "5 O (4 at 1.96 to 2.01 and 1 at 2.32 Å) [distorted ZnO₅ trigonal bipyramid]", "As": "4 O (2 at 1.68, 1 at 1.69 and 1 at 1.71 Å) [AsO₄ tetrahedron, angles 101 to 116°]", "O1 and O4": "1 As at 1.68 to 1.71 Å, 1 Zn at 1.96 to 2.00 Å and 1 Mg at 2.14 to 2.17 Å", "O2": "1 As at 1.69 Å and 2 Zn at 1.97 and 2.01 Å", "O3": "1 As at 1.68 Å, 1 Mg at 2.02 Å and 1 Zn at 2.32 Å"}, "shortest_distances_of_other_pairs_Å": {"Zn–Zn": 3.02, "Mg–Zn": 3.18}, "lowest_mixture_of_other_formulas": [{"formula": "Zn3(AsO4)2", "space_group": "P2_1/c", "share_of_atoms": 0.667, "formation_energy_eV_per_atom": -1.529, "structure_is_from": "the Materials Project"}, {"formula": "Mg3(AsO4)2", "space_group": "I-4", "share_of_atoms": 0.333, "formation_energy_eV_per_atom": -2.233, "structure_is_from": "the Materials Project"}], "energy_above_that_mixture_meV_per_atom": -7}, "structure": {"cell": {"a": 5.296, "b": 8.401, "c": 8.871, "beta": 119.76}, "sites": [["Mg", "2a", 0, 0, 0], ["Zn", "4e", 0.0175, 0.1388, 0.6127], ["As", "4e", 0.3536, 0.6939, 0.3062], ["O", "4e", 0.1762, 0.6278, 0.7436], ["O", "4e", 0.2132, 0.5668, 0.1357], ["O", "4e", 0.2753, 0.6365, 0.4595], ["O", "4e", 0.2847, 0.1982, 0.1155]], "relaxed_in": "r²SCAN", "before_relaxation": {"source": "a calculated one from the Materials Project", "space_group": "P2_1/c", "cell": {"a": 5.353, "b": 8.585, "c": 9.03, "beta": 119.76}, "sites": [["Mg", "2a", 0, 0, 0], ["Zn", "4e", 0.0183, 0.1391, 0.6117], ["As", "4e", 0.3514, 0.6934, 0.3067], ["O", "4e", 0.1767, 0.6283, 0.7451], ["O", "4e", 0.2067, 0.5672, 0.1359], ["O", "4e", 0.2731, 0.637, 0.4604], ["O", "4e", 0.2842, 0.1965, 0.1155]]}}, "notes_on_the_results": {"notes": ["Through its 6 O, Mg shares edges with 2 Zn, and corners with 2 Zn and 6 As. Through its 5 O, Zn shares edges with 1 Mg, 1 Zn and 1 As, and corners with 1 Mg and 3 As. Through its 4 O, As shares an edge with 1 Zn, and corners with 3 Mg and 3 Zn.", "The formation energy is relative to hcp Mg, hcp Zn, black As (not its usual form) and O₂ molecules.", "No moments survive from a start with parallel spins.", "The band gap is indirect, from a point near k = (0.32, 0, −0.23) to Γ. The least direct gap lies at Γ. Here k is in the reciprocal axes of the conventional cell."]}, "run_times": {"relaxation_and_ground_state": ["The learned potential PET-MAD, first guess at the structure, which DFT may not use (26 atoms): 17 s on 4 vCPUs (AMD EPYC).", "r²SCAN single point, 2 runs (26 atoms): 10 s (36 k-points, spin-polarised) and 15 s (120 k-points) on 16 vCPUs (AMD EPYC).", "r²SCAN relaxation (26 atoms, 36 k-points, 5 steps): 12 s on 16 vCPUs (AMD EPYC).", "r²SCAN single point with band energies, 3 runs (26 atoms, 36 k-points): from 8 s (bands at 20 k-points) to 25 s (bands at 86 k-points) on 16 vCPUs (AMD EPYC), summing to 46 s.", "Together these used 23 vCPU-minutes."]}}